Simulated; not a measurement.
{"formula": "MgInSb", "space_group": "Pnma", "property": "refractive index and optical absorption", "method": {"name": "r²SCAN+rVV10 by independent particles, moved to HSE06's gap, without excitons, local fields, phonons or spin–orbit coupling", "program": "dft", "known_error": "In our tests on 54 crystals with direct gaps over 1.2 eV, it missed the refractive index measured below the gap by 3% on average, while Abbe numbers were about a quarter too high, and absorption near the edge was often only half the measured."}, "notes": ["Coordinates of k are in the reciprocal axes of the conventional cell."], "caution": "The crystal's structure or ground state is in some doubt; see the notes after the results.", "values": {"refractive_index_at_long_wavelengths": 5.24, "electronic_permittivity": 27.5, "refractive_index_at_589_nm": 5.03, "refractive_index_at_589_nm_by_polarisation": {"along a": 5.03, "along b": 4.16, "along c": 5.81}, "birefringence_at_long_wavelengths": 1.124, "birefringence_at_589_nm": 1.65, "abbe_number": null, "onset_of_direct_absorption_at_1_per_μm_eV": 0.69, "onset_above_band_gap_eV": 0.37, "onset_of_direct_absorption_at_10_per_μm_eV": 0.96, "direct_absorption_at_589_nm_per_μm": 75, "efficiency_of_an_ideal_solar_cell_0.5_μm_thick_by_direct_absorption_percent": 5.4}, "structure": {"cell": {"a": 9.258, "b": 4.748, "c": 7.586}, "sites": [["Mg", "4c", 0.1295, 0.25, 0.0726], ["In", "4c", 0.0554, 0.25, 0.6145], ["Sb", "4c", 0.3204, 0.25, 0.3654]], "relaxed_in": "r²SCAN+rVV10", "starting_structure": "a calculated one from the Alexandria database"}, "ground_state": {"method": "r²SCAN+rVV10", "program": "dft", "energy_above_hull_meV_per_atom": 65, "magnetic_order": "none"}, "notes_on_the_results": {"notes": ["Every transition is moved up by 0.07 eV, which makes the least direct gap 0.69 eV, as in HSE06. The band gap in HSE06 is 0.33 eV, and without phonons nothing is absorbed between the two.", "The transition across r²SCAN+rVV10's least direct gap, at a point near k = (0.28, 0.15, 0.18), is allowed: its Kane energy 2|p|²/m is 1.92 eV, as a mean over polarisations (1.1 along a, 3.8 along b and 0.82 along c).", "The polarisations' onsets lie close together: their spread, from where one reaches 1 per μm to where all do, is 0.03 eV.", "Up to 8 eV, the mean ε₂, smoothed, has peaks of 29 at 1.5 eV and 35 at 2.1 eV.", "Light of 589 nm lies above the direct gap, so the index there is the real part of a complex one, which we haven't tested and which can change fast with the wavelength. The mean index doesn't rise from 656 nm to 486, where it is 5.41 and 3.82, so it has no Abbe number.", "Sunlight (AM1.5G) offers 68.5 mA/cm² above the band gap of 0.33 eV, of which a film 500 nm thick on a mirror, with no reflection at its front, absorbs 60.5 by direct transitions. With only the radiative loss of a perfect absorber with that gap, a film's efficiency would be 5.4%.", "The onsets share the error of HSE06's gap. In our tests on 27 semiconductors to which it gave under 1 eV, HSE06 missed the measured gap by 0.2 eV on average.", "The remaining notes are on the crystal's structure and ground state.", "In r²SCAN+rVV10, a gap as narrow as this crystal's is often half the real one, or less."]}, "run_times": {"this_property": ["HSE06 single point with band energies, 3 runs (12 atoms, 54 k-points): from 53 s (bands at 21 k-points) to 72 s (bands at 10 k-points) on 16 vCPUs (AMD EPYC), summing to 3.0 min.", "r²SCAN+rVV10 single point with independent-particle optics, 2 runs (12 atoms, 108 k-points): 40 s (1 k-point for the optics, 19 empty bands) and 13 min (60 empty bands) on 4 vCPUs (AMD EPYC).", "Together these used 1.7 vCPU-hours."]}}